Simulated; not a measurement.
{"formula": "NdRe4Si2", "space_group": "Pnnm", "property": "Bader charges", "method": {"name": "r²SCAN, with Bader's analysis of the density", "program": "our DFT code", "known_error": "In our tests on ten compounds of lanthanides with 4f in the core, our DFT code's charge on the lanthanide was 0.03 to 0.08 e higher than VASP's, and no other element's differed by more."}, "notes": ["Sites are numbered by element in the order of the structure's list, and are given only where an element's atoms differ by 0.05 e or more.", "A Bader charge is not an oxidation state: in a salt it's usually smaller, and in an alloy it also counts how the atoms share the space.", "Our own script averages the atoms' charges, and gives any maximum of the density on a bond between two like atoms of a non-metal or metalloid to those atoms.", "Electrons between the atoms, as in an electride, count as an atom's unless the density has a maximum there.", "The values leave out spin–orbit coupling.", "The remaining notes are on the crystal's structure and ground state.", "Nd is calculated as trivalent, with its 4f electrons held in the core, so their moment and levels are left out. Its PAW file is pslibrary's, regenerated with an added f projector that was set by agreement with VASP.", "The ground state's values with spin–orbit coupling are our DFT code's without it, plus the changes that VASP finds in r²SCAN, since our DFT code can't add it with our PAW files that hold 4f electrons in the core."], "values": {"mean_charges_e": {"Nd": 1.58, "Re": -0.29, "Si": -0.21}, "charges_of_unlike_sites_e": {"Re1": -0.22, "Re2": -0.33, "Re3": -0.19, "Re4": -0.41, "Si1": -0.04, "Si2": -0.38}, "mean_basin_volumes_Å3": {"Nd": 18.1, "Re": 17.3, "Si": 15.0}}, "structure": {"cell": {"a": 7.265, "b": 15.501, "c": 4.168}, "sites": [["Nd", "4g", 0.0816, 0.1179, 0], ["Re", "4g", 0.0637, 0.581, 0], ["Re", "4g", 0.2315, 0.3198, 0], ["Re", "4g", 0.3645, 0.9474, 0], ["Re", "4g", 0.4942, 0.207, 0], ["Si", "4g", 0.2026, 0.7261, 0], ["Si", "4g", 0.325, 0.4746, 0]], "relaxed_in": "r²SCAN", "starting_structure": "a calculated one from the Materials Project"}, "ground_state": {"method": "r²SCAN", "program": "our DFT code", "energy_above_hull_meV_per_atom": 0, "magnetic_order_without_4f_moments": "none"}, "run_times": {"this_property": ["Our DFT code, r²SCAN single point with Bader charges (28 atoms, 216 k-points): 72 s on 16 vCPUs (AMD EPYC)."]}}